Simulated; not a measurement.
{"formula": "ZrRhIrZn", "space_group": "F-43m", "property": "plasma frequency and Fermi velocity", "method": {"name": "r²SCAN", "program": "The DFT code and BoltzTraP2 26.3.1", "known_error": "In our tests on 28 metals, its plasma frequencies missed the measured ones by 13% in the median and were mostly too high, most of all in the magnets Fe and FeSn, at 1.7 and 2.6 times the measured."}, "notes": ["BoltzTraP2 interpolated the bands from 120 irreducible k-points. The sums over the Fermi surface are at 300 K, without spin–orbit coupling. The plasma frequency is Drude's, unscreened. All electrons are taken to have one mean free path λ, which isn't calculated. Correlations that make electrons heavier are left out."], "structure": {"cell": {"a": 6.283}, "sites": [["Zr", "4a", 0, 0, 0], ["Rh", "4c", 0.25, 0.25, 0.25], ["Ir", "4d", 0.75, 0.75, 0.75], ["Zn", "4b", 0.5, 0.5, 0.5]], "relaxed_in": "r²SCAN", "starting_structure": "a calculated one from the Open Quantum Materials Database"}, "values": {"plasma_frequency_eV": 2.58, "rms_fermi_velocity_1e5_m_per_s": 6.01, "resistivity_times_mean_free_path_1e-16_ohm_m2": 47.4}, "ground_state": {"method": "r²SCAN", "program": "dft", "energy_above_hull_meV_per_atom": 0, "magnetic_order": "none"}, "notes_on_the_results": {"notes": ["On their own k-mesh, these sums have 0.11 states per eV and atom at the Fermi level."]}, "run_times": {"this_property": ["r²SCAN single point with band energies, 3 runs (4 atoms, 9×9×9 k-mesh): from 7 s (bands at 56 k-points) to 13 s (bands at 320 k-points) on 4 vCPUs (AMD EPYC), summing to 28 s.", "BoltzTraP2, band interpolation and Boltzmann transport, 2 runs (4 atoms, 5 bands): 11 s (56 irreducible k-points) and 11 s (120 irreducible k-points) on 4 vCPUs (Intel Xeon).", "Together these used 3.3 vCPU-minutes."]}}